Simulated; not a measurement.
{"formula": "AgHg2BS4", "space_group": "Pmn2_1", "property": "self-trapping of a carrier as a small polaron", "of": {"carrier": "electron"}, "method": {"name": "r²SCAN supercell at one k-point, searched from several distortions in PBEsol, with the carrier's self-interaction avoided by taking its energy from an orbital of the distorted, neutral cell and its forces from a run with a twentieth of it, and corrected for the cell's size", "program": "VASP 6.6.1, with our DFT code for the permittivities, and pydefect 0.10.1 for the correction", "known_error": "In 34 cases in oxides and halides, of which only three were free holes, it agreed with measurement on whether a carrier traps itself."}, "notes": ["A starting distortion around a single atom was calculated for Hg, and for no other element.", "Only a few of the crystal's bonds and sites were distorted, so a trap elsewhere isn't ruled out.", "The values leave out spin–orbit coupling.", "The remaining notes are on the crystal's structure and ground state.", "r²SCAN puts Cu's and Ag's filled d levels too high, so such a compound's gap is typically 0.6 to 1.1 eV too narrow, and can close."], "structure": {"cell": {"a": 7.796, "b": 6.621, "c": 6.456}, "sites": [["Ag", "2a", 0, 0.148, 0], ["Hg", "4b", 0.2432, 0.2992, 0.4694], ["B", "2a", 0, 0.8108, 0.4944], ["S", "2a", 0, 0.0816, 0.6084], ["S", "2a", 0, 0.8099, 0.1947], ["S", "4b", 0.2088, 0.6784, 0.5848]], "relaxed_in": "r²SCAN", "starting_structure": "a calculated one from the Alexandria database"}, "values": {"trapping_energy_eV": 0.0}, "ground_state": {"method": "r²SCAN", "program": "our DFT code", "energy_above_hull_meV_per_atom": 29, "magnetic_order": "none"}, "notes_on_the_results": {"notes": ["The supercell has 64 atoms, and its images lie 12.1 Å apart. In that cell, at one mean-value k-point, away from Γ, VASP relaxed two starting distortions with PBEsol, in which none bound the electron, and then the likeliest of them with r²SCAN. In r²SCAN, at that k-point, the undistorted cell's lowest empty orbital is 56% on S and 35% on Hg, counting only what lies within spheres about the atoms, which would miss much of it if it is s-like.", "No self-trapped electron was found. Held on and around one Hg (one with 4 S neighbours), it costs 0.79 eV more than a free electron at the conduction-band bottom, and is on the verge of spreading out. So the trapping energy is given as 0. A large polaron, wider than the cell, isn't ruled out."]}, "run_times": {"this_property": ["Our DFT code, r²SCAN single point (16 atoms, 36 k-points): 16 s on 4 vCPUs (Intel Xeon 6975P-C).", "Our DFT code, r²SCAN DFPT Γ-point phonons, permittivity and Born charges with their ground state (16 atoms, 72 k-points, 294-point k-mesh for the density and further k-points of its own for the field's response): 2.9 min on 16 vCPUs (AMD EPYC).", "Our DFT code, r²SCAN DFPT Γ-point phonons with their ground state (16 atoms, 256 k-points): 3.3 min on 16 vCPUs (AMD EPYC).", "pydefect, finite-size charge corrections: 5 s on 4 vCPUs (AMD EPYC)."]}}